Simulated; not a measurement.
{"formula": "Sn3Se4", "space_group": "C2/m", "property": "electric field gradients and quadrupole couplings", "method": {"name": "r²SCAN+rVV10", "program": "dft", "known_error": "In our tests on 74 crystals, 83 quadrupole couplings of various elements lay typically 10% from the measured ones, and within 25% four times in five, though small ones can be far off."}, "notes": ["The gradients are for atoms at rest. Vzz is the tensor's principal value of largest size. A site's number counts its element's sites in the structure's order.", "Spin–orbit coupling is left out, which can move the gradients at and beside Sn. In our tests it moved some heavy elements' by next to nothing, and Bi's in Bi₂Se₃ by over half."], "caution": "Some of these results are doubtful; see the notes after them.", "values": {"sites": {"Sn1": {"Vzz_1e21_V_per_m2": 4.25, "asymmetry": 0.05}, "Sn2": {"Vzz_1e21_V_per_m2": 2.37, "asymmetry": 0.66}, "Se1": {"Vzz_1e21_V_per_m2": 13.1, "asymmetry": 0.47, "Vzz_axis": "at 46° to its shortest bond (to Sn)"}, "Se2": {"Vzz_1e21_V_per_m2": -13.0, "asymmetry": 0.09, "Vzz_axis": "at 88° to its shortest bond (to Sn)"}}}, "structure": {"cell": {"a": 15.447, "b": 3.996, "c": 6.934, "beta": 115.95}, "sites": [["Sn", "2a", 0, 0, 0], ["Sn", "4i", 0.2639, 0, 0.2762], ["Se", "4i", 0.125, 0, 0.4535], ["Se", "4i", 0.3735, 0, 0.0292]], "relaxed_in": "r²SCAN+rVV10", "starting_structure": "a calculated one from the Alexandria database"}, "ground_state": {"method": "r²SCAN+rVV10", "program": "dft", "energy_above_hull_meV_per_atom": 67, "magnetic_order": "none"}, "notes_on_the_results": {"notes": ["By Löwdin's projections, Se1's p orbital along the axis of Vzz holds 1.39 electrons, and the two across it 1.54 each on average; Se2's p orbital along the axis of Vzz holds 1.60 electrons, and the two across it 1.43 each on average. These counts move charge from anions to cations, so they compare only between sites with like neighbours, and to about 0.03 electron. In our tests an imbalance of under 0.2 electron followed the gradient poorly.", "At Sn1 and Sn2, a coarser mesh of k-points may change the gradient by up to a quarter, or by 0.04 × 10²¹ V/m² where it is small.", "The remaining notes are on the crystal's structure and ground state.", "Another structure of this formula, one from Alexandria in space group R-3m, lies 27 meV per atom below the crystal."]}, "run_times": {"this_property": ["r²SCAN+rVV10 single point with electric field gradients, 2 runs (7 atoms): 17 s (1,024 k-points) and 21 s (2,160 k-points) on 16 vCPUs (AMD EPYC).", "r²SCAN+rVV10 single point (7 atoms, 480 k-points): 12 s on 16 vCPUs (AMD EPYC).", "Together these used 13 vCPU-minutes."]}}